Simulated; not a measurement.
{"formula": "KAuS5", "space_group": "Ibam", "property": "point defect", "of": {"defect": "S vacancy", "site": ["S", "16k", 0.2086, 0.1795, 0.1072]}, "method": {"name": "HSE06 supercell at one k-point, with the atoms held where r²SCAN left them after a search in PBEsol, and corrected for its size", "program": "VASP 6.6.1, with our DFT code for the band gap and the permittivities, and pydefect 0.10.1 for the correction", "known_error": "Seven anion vacancies' levels were 0.5 eV from measured ones on average."}, "notes": ["Only the nearest neighbours are listed, so longer bonds may be left out.", "The remaining notes are on the crystal's structure and ground state.", "The gap in r²SCAN is typically 20 to 30% too narrow, by our tests."], "caution": "Some of these results are doubtful; see the notes after them.", "structure": {"cell": {"a": 8.463, "b": 10.869, "c": 15.601}, "sites": [["K", "4a", 0, 0, 0.25], ["K", "4d", 0.5, 0, 0], ["Au", "8g", 0, 0.3633, 0.25], ["S", "8j", 0.0669, 0.161, 0], ["S", "16k", 0.2006, 0.3608, 0.1493], ["S", "16k", 0.2086, 0.1795, 0.1072]], "relaxed_in": "r²SCAN", "starting_structure": "a measured one from the Crystallography Open Database"}, "values": {"host_band_gap_eV": 2.62, "stable_charges": null, "transition_levels": [{"charges": "+1/0", "above_valence_band_eV": 0.09, "below_conduction_band_eV": 2.53}, {"charges": "0/-2", "above_valence_band_eV": null, "below_conduction_band_eV": null}]}, "ground_state": {"method": "r²SCAN", "program": "our DFT code", "energy_above_hull_meV_per_atom": 0, "magnetic_order": "none"}, "notes_on_the_results": {"notes": ["From another starting structure this defect rearranged the whole cell, so a lower form exists, its energies are upper limits, and its levels may be wrong.", "Charges from +2 to −2 were calculated, in a supercell of 56 atoms whose images lie 10.4 Å apart. There, at one mean-value k-point, away from Γ, VASP relaxed 17 defect structures with PBEsol, and then, with r²SCAN, the best at each charge that the defect held. A relaxation stops, often at its first step in the second functional, once it is predicted to gain under 4 meV more in the first or 8 meV in the second, and that gain is counted. One that runs out of steps may have up to 50 meV left. The size correction (after Kumagai and Oba) uses a static permittivity of 5.6 to 8.1 by axis. Of three sites it is on the one that is lowest at a charge of 0, by 0.00 and 0.00 eV in PBEsol. Its other charges were started only there, and on another site its levels may differ.", "VASP then ran HSE06 on five of the defect's structures and on the perfect cell, with the atoms held. Those are the states that were stable in r²SCAN or might become so, and the hybrid hasn't tested any other charge. The valence-band top is the perfect cell's highest level, moved by r²SCAN's step from its k-point to the true top, and the gap of 2.6 eV is HSE06's by our DFT code. These values leave out spin–orbit coupling, which narrows the ground state's gap by 0.06 eV.", "The study in r²SCAN has these doubts. At a charge of −2, but for the move of the conduction-band bottom to HSE06's, electrons are bound hardly more deeply than in the perfect crystal, if at all, and may lie on the host. So that charge isn't counted. A separate search, for the crystal's doping limits, found this defect lower, with a formation energy at the valence-band top of 0.00 eV at a charge of +2, though perhaps on another site. So a stable charge or a level may be missing or wrong here. Whether a charge more negative than 0 is stable isn't known, since that turns on an energy that this method can't give. The hybrid ran only on its structures, so a level beside a charge of −2 isn't settled here either.", "As the Fermi level rises through the gap, the defect's charge seems to go from +1 to 0, then −2. (+1/0) lies 0.09 eV above the valence-band top and 2.53 eV below the conduction-band bottom. (0/−2) isn't settled, and came out 2.36 eV above the valence-band top and 0.26 eV below the conduction-band bottom. It takes more than one electron at once (negative U), and there the charge −1 lies 0.26 eV higher.", "Counting from the valence-band top, the study from r²SCAN's energies, in the same gap, has (+1/0) at 0.23 eV; (0/−2) at 2.21 eV. Not all of that study's levels are settled.", "At a charge of 0, its 2 nearest S (at first 2.07 Å away) move by 0.3 to 0.6 Å inwards, and two S have formed a bond of 2.13 Å. At a charge of +1, with one unpaired electron and 63% of the atoms' spin on one S and two Au, its 2 nearest S (at first 2.07 Å away) move about 0.7 Å inwards, and two S have formed a bond of 2.12 Å. At a charge of −2, one K atom nearby moves 1.0 Å towards the site, and then has 7 S at 3.13 to 3.70 Å and 1 Au at 3.61 Å, while one other K atom moves 0.9 Å towards the site.", "That near the conduction-band bottom, and at so high a charge, (0/−2) may not lie in the gap at all, given the error of the correction for the cell's size.", "The level (+1/0) lies so near the valence-band top that the charge +1 may not be stable. HSE06 often makes so wide a gap too narrow, by a few tenths of an eV or, in the widest, by over 2 eV, so levels may lie further from one edge or both than is given, and one just inside the true gap may be missed.", "The remark that a lower form exists rests on a run at a charge of −4, beyond the charges that were calculated here. So a further charge may be stable, but that doesn't show a lower form at any of these."]}, "run_times": {"this_property": ["Our DFT code, r²SCAN single point (28 atoms, 16 k-points): 8 s on 4 vCPUs (AMD EPYC).", "Our DFT code, HSE06 single point (28 atoms, 16 k-points): 84 s on 32 vCPUs (Intel Xeon).", "Our DFT code, r²SCAN single point with band energies (28 atoms, 36 k-points, bands at 4 k-points): 13 s on 16 vCPUs (Intel Xeon).", "Our DFT code, r²SCAN DFPT Γ-point phonons, permittivity and Born charges with their ground state (28 atoms, 24 k-points, further k-points of its own for the field's response): 2.3 min on 16 vCPUs (AMD EPYC).", "pydefect, finite-size charge corrections, 20 runs: 2 to 4 s each on 4 vCPUs, summing to 52 s.", "Its runs, timed or not, include those on the perfect crystal, and the semilocal search for the defect's structures."]}}